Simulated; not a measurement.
{"molecule": "RhBr(CO)", "what": "The cross section and rate for the ionisation of bromo(carbonyl)rhodium by electrons, with its polarisability, in the gas", "formula": "CBrORh", "ligands": {"CO": "carbonyl"}, "about": "Each species is calculated as one molecule in vacuum, in its lowest form found. Molecules are chosen to fill series, and some have never been made.", "series": ["The ions of MBr(CO), in the gas", "The ions of Rh(CO)X, in the gas", "The ions of RhBr(CO)ₙ, in the gas"], "method": {"structure": "The lowest form found of the neutral, a triplet, from starts that the learned potential OrbMol-v2 proposed. It was relaxed in ωB97X-D3(BJ), in PySCF.", "cross_section": "The binary-encounter-Bethe (BEB) model of Kim and Rudd (Phys. Rev. A 50, 3954), a formula with no fitted constant, on the binding and kinetic energies of Hartree–Fock orbitals from PySCF 2.15.1. Those are in def2-TZVP. The level with the largest share (94%) of the orbital that ωB97X-D3(BJ)'s ion lacks is moved to ωB97M-V's vertical ionisation energy, as is any that lies above that, and the others keep Hartree–Fock's energies, which are often too deep. The rates depend strongly on those levels, so they're rougher than the peak. It's the total over all the ions that a collision gives, but leaves out excitation followed by autoionisation. Orbitals of like energies are listed together. Atoms beyond Ne have that basis uncontracted, and SBKJC core potentials, after Huo and Kim (Chem. Phys. Lett. 319, 576). Ionisation from those cores is left out.", "on_G₀W₀'s_levels": "The same sum, on ωB97X-D3(BJ)'s orbitals in that basis, with their binding energies from PySCF's G₀W₀ (density-fitted, by analytic continuation), and with no level moved. Each estimates a band of the photoelectron spectrum, without spin–orbit coupling, though beyond about 20 eV a real band often breaks up into satellites. Levels that DFT puts deeper than 40 eV only keep DFT's energies, and are marked so. A level's make-up is Löwdin's, in the free atoms' orbitals. Each spin has levels of its own, which only roughly stand for the ion's multiplets.", "dipole_and_polarisability": "ωB97M-V without its VV10 term, in PySCF, with all electrons in x2c-TZVPPall and diffuse functions. The polarisability is the electronic part alone, from the dipole in small static fields."}, "checks_against_measurements": ["On 1 measured peak cross section of a transition metal's compound, BEB on Hartree–Fock's levels is off by 0.30 Å² (2.0%), but that is too few to judge. BEB on G₀W₀'s levels is off by 9.7%.", "The rates, and the cross sections away from the peak, aren't checked.", "On 23 measured first photoelectron bands of transition metals' compounds (mostly closed shells), G₀W₀ is off by a mean of 0.25 eV (2.6%) and at most 0.7 eV, which passes the limit of 5% that was set beforehand. Their deeper levels aren't checked.", "On 16 measured polarisabilities (of hydrides, halides, three metallocenes and OsO4), ωB97M-V is off by a mean of 0.31 Å³ (3.6%), which passes the limit of 6% that was set beforehand, as do its trends. It had no case like this one, so this counts as unchecked."], "vertical_ionisation_energy_eV": {"ωB97M-V": 9.16, "PBE0-D3(BJ)": 9.18, "r²SCAN-D4": 9.2, "B2GP-PLYP-D3(BJ)": 9.23, "CCSD(T)": 9.24}, "Hartree–Fock_orbitals_[binding_eV,kinetic_eV,electrons]": [[9.7, 21.8, 2], [9.7, 25.3, 2, "moved to the ionisation energy"], [10.5, 24.8, 1], [11.3, 21.3, 1], [12.7, 76.5, 1], [12.8, 63.3, 2], [13.0, 55.0, 1], [14.0, 71.8, 3], [15.0, 77.6, 1], [18.8, 52.2, 5], [19.6, 53.8, 1], [23.2, 69.2, 2], [26.2, 14.0, 2], [42.5, 78.2, 2], [63.6, 65.2, 3], [67.7, 64.9, 3], [101.4, 43.3, 1], [104.8, 43.1, 1], [310.9, 436.2, 2], [563.4, 794.4, 2]], "BEB_cross_section_Å²": {"10 eV": 0.201, "12 eV": 1.09, "15 eV": 2.7, "20 eV": 5.16, "30 eV": 8.56, "50 eV": 11.2, "70 eV": 11.7, "100 eV": 11.4, "200 eV": 9.2, "500 eV": 5.51, "1000 eV": 3.38}, "its_peak": {"eV": 74, "Å²": 11.7}, "BEB_rate_coefficient_for_Maxwellian_electrons_m³_per_s": {"kT = 2 eV": {"value": 5.1e-16, "with_the_methods'_highest_and_lowest_ionisation_energies": [5e-16, 5.1e-16]}, "kT = 3 eV": {"value": 3.6e-15, "with_the_methods'_highest_and_lowest_ionisation_energies": [3.5e-15, 3.6e-15]}, "kT = 5 eV": {"value": 2e-14, "with_the_methods'_highest_and_lowest_ionisation_energies": [2e-14, 2e-14]}, "kT = 10 eV": {"value": 9.1e-14, "with_the_methods'_highest_and_lowest_ionisation_energies": [9e-14, 9.1e-14]}}, "on_G₀W₀'s_levels": {"G₀W₀_levels_[binding_eV,kinetic_eV,electrons,make-up]": [[9.3, 29.4, 2, "81% Br 4p"], [9.4, 25.6, 2, "88% Br 4p"], [10.1, 32.7, 1, "50% Br 4p, 23% Rh 5s"], [10.6, 75.2, 1, "100% Rh 4d"], [10.9, 24.6, 1, "83% Br 4p"], [11.3, 59.1, 2, "75% Rh 4d"], [11.6, 46.3, 1, "37% Rh 4d, 36% Br 4p"], [11.7, 75.6, 1, "100% Rh 4d"], [12.1, 64.9, 2, "82% Rh 4d"], [12.5, 76.9, 1, "100% Rh 4d"], [17.1, 53.9, 6, "52% O 2p, 28% C 2p"], [20.2, 67.7, 2, "46% O 2p, 24% C 2s"], [22.6, 14.2, 2, "92% Br 4s"], [36.2, 79.3, 2, "57% O 2s"], [57.3, 65.5, 3, "99% Rh 4p", "DFT's"], [59.0, 65.4, 3, "99% Rh 4p", "DFT's"], [91.5, 43.9, 2, "98% Rh 4s", "DFT's"], [284.1, 435.4, 2, "99% C 1s", "DFT's"], [526.4, 793.7, 2, "100% O 1s", "DFT's"]], "BEB_cross_section_Å²": {"10 eV": 0.217, "12 eV": 1.22, "15 eV": 3.22, "20 eV": 6.03, "30 eV": 9.87, "50 eV": 12.8, "70 eV": 13.3, "100 eV": 12.9, "200 eV": 10.4, "500 eV": 6.19, "1000 eV": 3.78}, "its_peak": {"eV": 72, "Å²": 13.3}, "BEB_rate_coefficient_for_Maxwellian_electrons_m³_per_s": {"kT = 2 eV": 5.9e-16, "kT = 3 eV": 4.1e-15, "kT = 5 eV": 2.3e-14, "kT = 10 eV": 1e-13}, "agreement": "Its first level, at 9.27 eV, is 1% below ωB97M-V's vertical ionisation energy without its spin–orbit shift. Its peak is 14% above that on Hartree–Fock's levels, and its rate at kT = 3 eV is 16% above theirs."}, "in_ωB97M-V": {"dipole_moment_D": 4.32, "mean_polarisability_Å³": 11.1}, "atoms_in_ωB97X-D3(BJ)_Å": "Rh 0.000 0.000 0.000; Br -1.502 -1.757 -0.681; C 1.204 1.402 0.544; O 1.913 2.223 0.868", "run_times": ["ωB97X-D3(BJ) relaxations of a neutral species, with its vibrations, and its single points in four functionals and with spin–orbit coupling, and its ions at that structure, its Hartree–Fock orbitals and its dipole in small fields, in PySCF (4 atoms): 980 s on 4 vCPUs (AMD EPYC).", "ωB97X-D3(BJ) single points of a neutral and its cation, with the neutral's Hartree–Fock orbitals and G0W0 levels, in PySCF (4 atoms): 88 s on 4 vCPUs (AMD EPYC)."]}